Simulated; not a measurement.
{"series": "C on Pb's site in different crystals", "what_changes": "the host, in order of its band gap", "about": "These values are gathered from the members' own records, and the series may have further members that aren't given here. A pair of members is compared in the methods that have both. The methods disagree on it if two put it in opposite orders, each by more than any stated margin, and it's otherwise too close to tell if one is within that margin. Signs are counted likewise. A percentage is null where the mean size is within the margin. Agreement between methods doesn't show that they're right.", "quantities": [{"quantity": "the acceptor level, at which it turns negative, in eV above the valence-band top", "methods_and_checks": ["Each member is one guest atom in a supercell at one k-point, corrected for the cell's size, and usually by a larger cell in r²SCAN, which in narrow gaps has four. With VASP its structures were searched for in PBEsol and relaxed in r²SCAN, with rVV10 where that is named. The hybrids HSE06 and DD-RSH-CAM, in our DFT code, start mainly from those and from each other's, and r²SCAN's levels are set against HSE06's band edges, so the three aren't independent. Spin–orbit coupling is left out. Where an element has several sites, members may be on different ones. A value that isn't settled is left out, and the members' own records have further doubts. On 104 measured levels r²SCAN was 14% of the gap off on average, which passed our mark. It missed on 3d metals on a site and in Ge. On 105 measured levels HSE06 was 13% of the gap off on average, which passed our mark. It missed on 3d metals on a site, on interstitials and in Ge. On 98 measured levels DD-RSH-CAM was 16% of the gap off on average, which passed our mark. It missed on 3d metals on a site, on interstitials, in Ge, on single acceptors, on interstitial hydrogen and on 3d metals. The tests of the method as it's run here weren't blind: the calculation, and our rules for which values count, were refined after results on those cases had been seen, though nothing was fitted to them. In earlier blind tests against measurement, all three passed our mark on hydrogen and missed it on single donors, and r²SCAN passed it on 3d metals and missed it on single acceptors. A level in the gap is never negative, so the tally of signs says nothing here."], "members": [{"member": "PbSe (Fm-3m)", "note": "None is counted, though there may be one, in each method."}, {"member": "PbTiO3 (P4mm)", "note": "It is (0/−2) in r²SCAN. It isn't settled in HSE06 and DD-RSH-CAM.", "r²SCAN": 2.53}, {"member": "Pb2ZrTiO6 (R3m)", "note": "It is (+2/−1) in DD-RSH-CAM. It isn't settled in r²SCAN and HSE06.", "DD-RSH-CAM": 3.29}]}, {"quantity": "formation energy from the elements at 0 K, with the Fermi level in mid-gap, in eV", "methods_and_checks": ["The guest comes from its element at 0 K, and any atom that it replaces returns to its own, so no compound limits their chemical potentials. The Fermi level is in the middle of HSE06's gap, and each method has its own lowest charge there. The elements have r²SCAN's structures and magnetic orders in each method, but for weak moments and moves worth under 0.05 eV, and any change that r²SCAN found in a larger supercell is added in each. Unless it's noted otherwise, the r²SCAN and rev-vdW-DF2 values are VASP's, shifted by our DFT code's difference from it on single points in r²SCAN. The HSE06 value comes from the same code and supercells as its levels, with no dispersion forces. The rev-vdW-DF2 value comes from single points in VASP on r²SCAN's structures and spins, at each charge within 0.5 eV of the lowest in r²SCAN. HSE06's and rev-vdW-DF2's formation energies haven't been checked against measurements."], "members": [{"member": "PbSe (Fm-3m)", "r²SCAN+rVV10": 5.49, "HSE06": 5.15, "rev-vdW-DF2": 5.28}, {"member": "PbTiO3 (P4mm)", "note": "The shift of VASP's values is 0.22 eV downwards.", "r²SCAN": 2.78, "HSE06": 2.07, "rev-vdW-DF2": 2.72}, {"member": "Pb2ZrTiO6 (R3m)", "note": "The shift of VASP's values is 0.25 eV downwards.", "r²SCAN": 1.99, "HSE06": 1.25, "rev-vdW-DF2": 2.04}], "agreement": {"margin": 0.1, "all methods": {"on_each_member's_sign": {"agree": 3, "disagree": 0}, "on_each_pair's_order": {"agree": 3, "disagree": 0}}, "rev-vdW-DF2 against HSE06": {"on_each_member's_sign": {"agree": 3, "disagree": 0}, "on_each_pair's_order": {"agree": 3, "disagree": 0}, "mean_difference": 0.523, "mean_absolute_difference_as_percent_of_the_mean_size": 18.5, "mean_absolute_difference_in_changes_between_members_as_percent_of_their_mean_size": 16.9}, "r²SCAN against HSE06": {"on_each_member's_sign": {"agree": 2, "disagree": 0}, "on_each_pair's_order": {"agree": 1, "disagree": 0}, "mean_difference": 0.725, "mean_absolute_difference_as_percent_of_the_mean_size": 43.7, "mean_absolute_difference_in_changes_between_members_as_percent_of_their_mean_size": 3.7}}}, {"quantity": "the donor level, at which it stops being positive, in eV below the conduction-band bottom", "methods_and_checks": ["Each member is one guest atom in a supercell at one k-point, corrected for the cell's size, and usually by a larger cell in r²SCAN, which in narrow gaps has four. With VASP its structures were searched for in PBEsol and relaxed in r²SCAN, with rVV10 where that is named. The hybrids HSE06 and DD-RSH-CAM, in our DFT code, start mainly from those and from each other's, and r²SCAN's levels are set against HSE06's band edges, so the three aren't independent. Spin–orbit coupling is left out. Where an element has several sites, members may be on different ones. A value that isn't settled is left out, and the members' own records have further doubts. On 104 measured levels r²SCAN was 14% of the gap off on average, which passed our mark. It missed on 3d metals on a site and in Ge. On 105 measured levels HSE06 was 13% of the gap off on average, which passed our mark. It missed on 3d metals on a site, on interstitials and in Ge. On 98 measured levels DD-RSH-CAM was 16% of the gap off on average, which passed our mark. It missed on 3d metals on a site, on interstitials, in Ge, on single acceptors, on interstitial hydrogen and on 3d metals. The tests of the method as it's run here weren't blind: the calculation, and our rules for which values count, were refined after results on those cases had been seen, though nothing was fitted to them. In earlier blind tests against measurement, all three passed our mark on hydrogen and missed it on single donors, and r²SCAN passed it on 3d metals and missed it on single acceptors. A level in the gap is never negative, so the tally of signs says nothing here."], "members": [{"member": "PbTiO3 (P4mm)", "note": "It is (+2/0) in r²SCAN. It isn't settled in HSE06 and DD-RSH-CAM.", "r²SCAN": 0.62}, {"member": "Pb2ZrTiO6 (R3m)", "note": "It is (+2/0) in r²SCAN. It is (+2/−1) in DD-RSH-CAM. It isn't settled in HSE06.", "r²SCAN": 1.1, "DD-RSH-CAM": 1.13}]}]}